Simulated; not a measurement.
{"formula": "NiO2", "space_group": "R-3m", "property": "relaxed structure and formation energy", "method": {"name": "r²SCAN+U+rVV10 (U = 2.4 eV on Ni)", "program": "dft", "known_error": "On oxides and halides with a U in our tests, it missed measured formation enthalpies by 0.03 eV per atom and volumes by 2% on average. Its competing phases and elements may have used any of our builds. Put on one zero, their energies agreed within 0.13 meV per atom in nine of ten, but about one magnetic run in fifty ended in another state."}, "notes": ["A learned potential took the relaxation's first steps, and DFT finished it. No distortion of lower symmetry was looked for, except any that an order of spins or orbitals brings, so the crystal may be unstable against one.", "The hull is built from a list of measured and predicted phases of these elements, in the same method. Most of those were relaxed by a learned potential and then loosely by DFT, which in a few left the potential's cell as it was.", "The energies of the metals with a U, and of O₂, F₂ and Cl₂, each have a shift that is fitted to measured formation enthalpies.", "The formation energy is relative to Ni's fitted energy and O₂'s fitted energy.", "In a compound of low-spin Fe, Co or Ni without moments, the gap in r²SCAN+U+rVV10 can be too wide as well as too narrow."], "caution": "Some of these results are doubtful; see the notes after them.", "values": {"formation_energy_eV_per_atom": -0.652, "energy_above_hull_meV_per_atom": 173, "band_gap_eV": 1.69, "gap_is_direct": false, "least_direct_gap_eV": 1.91, "density_g_per_cm3": 4.73, "volume_Å3_per_atom": 10.61, "magnetic_order": "none", "dimensions_of_bonding": 2, "is_polar": false, "nearest_neighbours_Å": {"Ni–O": 1.86}, "neighbours": {"Ni": "6 O at 1.86 Å [NiO₆ octahedron, angles 84 to 96°]", "O": "3 Ni at 1.86 Å"}, "shortest_distances_of_other_pairs_Å": {"Ni–Ni": 2.76}, "lowest_mixture_of_other_formulas": [{"formula": "Ni7O8", "space_group": "Fm-3m", "share_of_atoms": 0.714, "formation_energy_eV_per_atom": -1.155, "structure_is_from": "our own calculations"}, {"formula": "O2", "share_of_atoms": 0.286}], "energy_above_that_mixture_meV_per_atom": 173}, "structure": {"cell": {"a": 2.764, "c": 14.424}, "sites": [["Ni", "3a", 0, 0, 0], ["O", "6c", 0, 0, 0.399]], "relaxed_in": "r²SCAN+U+rVV10 (U = 2.4 eV on Ni)", "before_relaxation": {"source": "a calculated one from the Alexandria database", "space_group": "R-3m", "cell": {"a": 2.797, "c": 14.955}, "sites": [["Ni", "3a", 0, 0, 0], ["O", "6c", 0, 0, 0.397]]}}, "notes_on_the_results": {"notes": ["In a separate calculation of its elastic constants at 0 K, a strain lowered the structure's energy, so it came out mechanically unstable. These values are for it undistorted.", "Through its 6 O, Ni shares edges with 6 Ni.", "The strongest bonds, judged by their lengths, form layers, and the shortest contact between those is O–O at 2.91 Å.", "Another structure of this formula, one from the Materials Project in space group R-3m too but with its atoms arranged differently, lies 17 meV per atom below the crystal. That structure has a formation energy of −0.669 eV per atom and 9.7 Å³ per atom, and is listed with 3 atoms in its primitive cell. On its own mesh of k-points, that structure's gap is 1.6 eV in r²SCAN+U+rVV10.", "No moments survive from a start with parallel spins.", "Occupations of the d shells' natural orbitals, out of 1 for each spin, with U = 2.4 eV on Ni: Ni, 0.99 × 3, 0.54 × 2 in both spins.", "The band gap is indirect, from a point near k = (0.12, 0.13, 0) to a point near k = (0, 0.28, 0.96). The least direct gap lies at a point near k = (0, 0.25, 0.61). Here k is in the reciprocal axes of the conventional cell."]}, "run_times": {"relaxation_and_ground_state": ["The learned potential PET-OMat, first guess at the structure, which DFT may not use (3 atoms): 10 s on 4 vCPUs (AMD EPYC).", "r²SCAN+U+rVV10 single point, 2 runs (3 atoms, 256 k-points, spin-polarised): 5 to 7 s each on 4 vCPUs (AMD EPYC).", "r²SCAN+U+rVV10 relaxation, 2 runs (3 atoms): 8 s (256 k-points, 7 steps) and 8 s (1,323 k-points, 3 steps) on 4 vCPUs (AMD EPYC).", "r²SCAN+U+rVV10 single point with band energies, 3 runs (3 atoms, 1,323 k-points): from 5 s (bands at 60 k-points) to 6 s (bands at 19 k-points) on 4 vCPUs (AMD EPYC), summing to 17 s.", "Together these used 3.7 vCPU-minutes."]}}